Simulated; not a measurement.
{"formula": "ZrMo2", "space_group": "Fd-3m", "property": "a first look at the mean thermal expansion and, from orthorhombic up, each axis's", "method": {"name": "quasi-harmonic phonons in a learned potential, starting from the crystal as relaxed in r²SCAN", "program": "the learned potential PET-OMAD", "settings": {"potential": "PET-OMAD"}, "run_in": "PET-OMAD", "by_quantity": ["bulk modulus: PET-OMAD, Reuss's bound at 300 K, on a structure that the potential relaxed and DFT didn't", "Grüneisen parameter, linear thermal expansion: PET-OMAD, quasi-harmonic to first order, on a structure that the potential relaxed and DFT didn't, at 300 K", "heat capacity: PET-OMAD, quasi-harmonic to first order, at constant pressure, on a structure that the potential relaxed and DFT didn't, at 300 K", "mean linear thermal expansion: PET-OMAD, quasi-harmonic to first order, on a structure that the potential relaxed and DFT didn't"], "in_general": "The potential, not DFT, relaxes the crystal, whose phonons are calculated with it pulled and pushed. Grüneisen's relation gives the expansion, at the volume of 0 K. A potential's phonons can change erratically with strain. Which axis expands most is often wrong. The potential gives the forces and stresses. Our own scripts relax the crystal and take its compliance and force constants by finite differences, phonopy interpolates those, and the scripts sum over the modes.", "caveats": ["This first-order formula was chosen here over the full quasi-harmonic one because it matched measured expansions better, and this crystal may have been among those compared."]}, "values": {"mean_linear_thermal_expansion_at_300_K_by_a_learned_potential_in_10⁻⁶/K": 4.7, "mean_linear_thermal_expansion_from_300_to_1000_K_by_a_learned_potential_in_10⁻⁶/K": 4.9, "mean_Grüneisen_parameter_at_300_K_by_a_learned_potential": 1.14, "thermal_pressure_coefficient_at_300_K_by_a_learned_potential_in_MPa/K": 2.49, "Reuss_bulk_modulus_at_300_K_by_a_learned_potential_in_GPa": "176.9 (and 178.8 at 0 K without vibrations)", "heat_capacity_at_constant_pressure_at_300_K_by_a_learned_potential_in_J/(K·mol_of_atoms)": 23.6, "thermal_expansion_along_a_at_300_K_by_a_learned_potential_in_10⁻⁶/K": 4.7, "thermal_expansion_along_b_at_300_K_by_a_learned_potential_in_10⁻⁶/K": 4.7, "thermal_expansion_along_c_at_300_K_by_a_learned_potential_in_10⁻⁶/K": 4.7}, "structure": {"origin_choice": 2, "cell": {"a": 7.597}, "sites": [["Zr", "8a", 0.125, 0.125, 0.125], ["Mo", "16d", 0.5, 0.5, 0.5]], "relaxed_in": "r²SCAN", "starting_structure": "a measured one from the Crystallography Open Database"}, "notes_on_the_results": {"notes": ["Thermal expansion, quasi-harmonic to first order, in the learned potential PET-OMAD, which learned PBEsol. The potential itself relaxed the crystal, to 17.79 Å³ per atom, and every value here is for that structure, which DFT didn't relax. The phonons are on a dense mesh, with the crystal pulled and pushed a little. It leaves out electrons, spins, defects, melting and other changes of phase, and any anharmonicity beyond the modes' shift with strain.", "At 300 K the mean linear coefficient is 4.7 × 10⁻⁶/K. The mean coefficient is 2.9 at 100 K, 4.3 at 200 K, 4.8 at 400 K, 4.9 at 500 K, 4.9 at 700 K, 5.0 at 1000 K and 5.0 at 1300 K, and averages 4.9 from 300 to 1000 K. The modes and the stiffness are kept as at 0 K, so a real crystal's coefficient usually rises further when hot.", "At 300 K the coefficient is the mean Grüneisen parameter, 1.14, times the heat capacity, 2.19 J/(K cm³), over three times the bulk modulus, 178.0 GPa by Reuss's bound, all at the volume that zero-point motion gives at 0 K. The first two multiply to the thermal pressure coefficient, by which the pressure rises at fixed volume: 2.49 MPa/K.", "The lowest third of the modes, at 114 cm⁻¹ on average and with 57% of their kinetic energy on Mo, have a Grüneisen parameter of 0.89, and add 1.3 × 10⁻⁶/K to the mean coefficient. For the middle third (169 cm⁻¹, 64% on Mo) those are 0.88 and 1.2, and for the highest (225 cm⁻¹, 79% on Mo) 1.66 and 2.2.", "Zero-point motion changes the static crystal's volume by +0.20%, and warming to 300 K by a further +0.28%. That takes the bulk modulus from the static crystal's 178.8 GPa to 176.9. The heat capacity at 300 K is 23.5 J/(K·mol of atoms) at constant volume, and 23.6 at constant pressure."]}, "run_times": {"this_calculation": ["The learned potential PET-OMAD, relaxation (6 atoms): 8 s on 4 vCPUs (AMD EPYC).", "The learned potential PET-OMAD, relaxation, and quasi-harmonic phonons in supercells (6-atom unit cell): 37 s on 4 vCPUs (AMD EPYC).", "Together these used 3.0 vCPU-minutes."]}}